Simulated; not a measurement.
{"formula": "Cu2NiO4", "space_group": "I4_1/a", "property": "orbital make-up of the electronic states", "method": {"name": "r²SCAN+U (U = 3 eV on Cu and 2.4 eV on Ni), with Löwdin's projections of the states", "program": "our DFT code", "known_error": "In our tests on eleven compounds of Cr to Ni, VASP's U, which acts on other orbitals than our DFT code's, gave the d states 1 to 9 points more of the valence edge, in one made the lowest empty state another band's, and moved the d states' centre up by up to 0.4 eV and the anion's p down by up to 0.6 in the five where those were compared, while another choice of orbitals often changes a share by 10 to 60% of itself."}, "notes": ["Our DFT code projects the states on free atoms' orbitals, made orthogonal by Löwdin's method, and our own script averages over energy, so counts and shares are approximate.", "A shell's centre is the mean energy of the middle 80% of its filled states, over all its element's atoms, and its marks are the means around their 10% and 90% points. Its count includes its share of the bonds, so a formally empty shell has one too.", "What a shell has below the lowest energy that is counted, as in the 2s bands of N, O and F, is left out, so its count can be short.", "Energies are from the valence-band top, and states are counted down to −12 eV. A shell may have gaps between its marks, so its centre is a mean and needn't be a level. Weight in a distant band can pull a mark far out, and the centre too.", "The U lowers the filled states of the shell that it acts on and raises the empty ones, so these figures depend on its size.", "The shares of the highest filled and the lowest empty state are means over any states that are degenerate with them. Those within 0.3 eV can differ, since a flatter band nearby can outweigh that state.", "The rest of the states lies in shells that aren't named, such as most elements' outer s, or in no orbital, as between the atoms. Most metals' empty p shells aren't projected on, so their neighbours' counts and shares take in part of that weight.", "The remaining notes are on the crystal's structure and ground state.", "In our tests on oxides of divalent Mn or Ni, the gap in r²SCAN with a U was mostly too narrow, by up to 1.8 eV.", "r²SCAN+U can choose the wrong magnetic order, or give one to a crystal that really has none."], "caution": "The crystal's structure or ground state is in some doubt; see the notes after the results.", "structure": {"origin_choice": 2, "cell": {"a": 5.286, "c": 9.635}, "sites": [["Cu", "8c", 0, 0, 0], ["Ni", "4b", 0, 0.25, 0.625], ["O", "16f", 0.1753, 0.049, 0.8375]], "relaxed_in": "r²SCAN+U (U = 3 eV on Cu and 2.4 eV on Ni)", "starting_structure": "a calculated one from the Materials Project"}, "values": {"filled_shells": {"Cu 3d": {"electrons_per_atom": 9.1, "centre_eV": -4.49, "lower_mark_eV": -6.4, "upper_mark_eV": -2.2}, "Ni 3d": {"electrons_per_atom": 8.1, "centre_eV": -3.05, "lower_mark_eV": -5.4, "upper_mark_eV": -1.2}, "O 2p": {"electrons_per_atom": 5.0, "centre_eV": -3.25, "lower_mark_eV": -6.4, "upper_mark_eV": -0.8}}, "shares_within_0.3_eV_of_the_valence_band_top_percent": {"O 2p": 73, "Ni 3d": 18, "Cu 3d": 7, "the rest": 2}, "shares_within_0.3_eV_of_the_conduction_band_bottom_percent": {"O 2p": 56, "Cu 3d": 35, "Ni 3d": 4, "the rest": 5}, "shares_of_the_highest_filled_state_percent": {"O 2p": 78, "Ni 3d": 17, "Cu 3d": 4, "the rest": 1}, "shares_of_the_lowest_empty_state_percent": {"O 2p": 55, "Cu 3d": 30, "Ni 3d": 11, "the rest": 4}}, "ground_state": {"method": "r²SCAN+U", "program": "our DFT code", "energy_above_hull_meV_per_atom": 145, "magnetic_order": "antiferromagnetic"}, "notes_on_the_results": {"notes": ["The remaining notes are on the crystal's structure and ground state.", "The electrons with a U may settle in several states, and this is the lowest that a search found in this cell."]}, "run_times": {"this_property": ["Our DFT code, r²SCAN+U single point with density of states (14 atoms, 7×7×7 k-mesh, 12×12×12 k-mesh for the density of states, spin-polarised): 82 s on 16 vCPUs (AMD EPYC)."]}}